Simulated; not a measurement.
{"formula": "TlInF6", "space_group": "P-31c", "property": "orbital make-up of the electronic states", "method": {"name": "r²SCAN, with Löwdin's projections of the states", "program": "our DFT code", "known_error": "In our tests on 61 crystals, our DFT code and VASP agreed within 0.05 eV on a centre and 1 point on a share nine times in ten, but another choice of orbitals often changes a share by 10 to 60% of itself, and typically moves a centre by 0.1 eV, or by 0.3 for an early metal's d and 0.7 for a metal's p."}, "notes": ["Our DFT code projects the states on free atoms' orbitals, made orthogonal by Löwdin's method, and our own script averages over energy, so counts and shares are approximate.", "A shell's centre is the mean energy of the middle 80% of its filled states, over all its element's atoms, and its marks are the means around their 10% and 90% points. Its count includes its share of the bonds, so a formally empty shell has one too.", "What a shell has below the lowest energy that is counted, as in the 2s bands of N, O and F, is left out, so its count can be short.", "Energies are from the valence-band top, and states are counted down to −12 eV, or −17 for Tl 6s and In 5s. A shell may have gaps between its marks, so its centre is a mean and needn't be a level. Weight in a distant band can pull a mark far out, and the centre too.", "The shares of the highest filled and the lowest empty state are means over any states that are degenerate with them. Those within 0.3 eV can differ, since a flatter band nearby can outweigh that state.", "The rest of the states lies in shells that aren't named, such as most elements' outer s, or in no orbital, as between the atoms.", "These states are calculated without spin–orbit coupling, which would split In 5p and Tl 6p.", "The remaining notes are on the crystal's structure and ground state.", "The gap of a halide in r²SCAN is typically 25 to 35% too narrow, by our tests."], "values": {"filled_shells": {"Tl 6s": {"electrons_per_atom": 0.6, "centre_eV": -4.4, "lower_mark_eV": -4.9, "upper_mark_eV": -3.0}, "Tl 6p": {"electrons_per_atom": 0.5, "centre_eV": -2.15, "lower_mark_eV": -3.3, "upper_mark_eV": -1.2}, "In 5s": {"electrons_per_atom": 0.4, "centre_eV": -3.88, "lower_mark_eV": -5.2, "upper_mark_eV": -2.5}, "In 5p": {"electrons_per_atom": 0.5, "centre_eV": -2.13, "lower_mark_eV": -3.6, "upper_mark_eV": -1.1}, "F 2p": {"electrons_per_atom": 5.6, "centre_eV": -1.18, "lower_mark_eV": -3.5, "upper_mark_eV": -0.3}}, "shares_within_0.3_eV_of_the_valence_band_top_percent": {"F 2p": 91, "the rest": 8}, "shares_within_0.3_eV_of_the_conduction_band_bottom_percent": {"Tl 6s": 47, "In 5s": 21, "F 2p": 18, "In 5p": 2, "Tl 6p": 1, "the rest": 11}, "shares_of_the_highest_filled_state_percent": {"F 2p": 88, "the rest": 12}, "shares_of_the_lowest_empty_state_percent": {"Tl 6s": 49, "In 5s": 24, "F 2p": 16, "the rest": 11}}, "structure": {"cell": {"a": 5.223, "c": 10.137}, "sites": [["Tl", "2b", 0, 0, 0], ["In", "2c", "1/3", "2/3", 0.25], ["F", "12i", 0.0184, 0.3414, 0.1281]], "relaxed_in": "r²SCAN", "starting_structure": "a calculated one from the Alexandria database"}, "ground_state": {"method": "r²SCAN", "program": "our DFT code", "energy_above_hull_meV_per_atom": 24, "magnetic_order": "none"}, "run_times": {"this_property": ["Our DFT code, r²SCAN single point with density of states (16 atoms, 108 k-points, 864-point k-mesh for the density of states): 8 s on 16 vCPUs (AMD EPYC)."]}}